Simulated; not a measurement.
{"formula": "C2H7CuNO6P2", "space_group": "P2_1/c", "property": "altermagnetism and spin splitting", "method": {"name": "r²SCAN+rVV10", "program": "dft", "known_error": "Its classing of a given order agreed with a second analysis for all 137 antiferromagnets in our tests, so it is as sure as the calculated order and structure."}, "notes": ["These values belong to the calculated collinear order, which may well not be the real one, and another order would have others.", "The remaining notes are on the crystal's structure and ground state.", "r²SCAN binds monovalent Cu in oxides too weakly against divalent Cu and the metal, by about 0.1 eV for each Cu atom in our test against measurement. So it makes Cu₂O unstable against CuO and Cu, though the real one is stable.", "Without a U, the gap in r²SCAN+rVV10 of a compound with moments on an open d shell can be several times too narrow.", "r²SCAN+rVV10 can choose the wrong magnetic order, or give one to a crystal that really has none."], "caution": "Some of these results are doubtful; see the notes after them.", "values": {"is_altermagnet": false, "largest_spin_moment_within_a_sphere_μB": 0.69, "best_other_order_less_best_altermagnet_meV_per_magnetic_atom": -0.2}, "structure": {"cell": {"a": 8.714, "b": 7.346, "c": 13.177, "beta": 123.93}, "sites": [["N", "4e", 0.2405, 0.1785, 0.4757], ["H", "4e", -0.0013, 0.7836, 0.3289], ["H", "4e", 0.0471, 0.7539, 0.6267], ["H", "4e", 0.0977, 0.1316, 0.0119], ["H", "4e", 0.1715, 0.5498, 0.043], ["H", "4e", 0.2077, 0.0942, 0.4043], ["H", "4e", 0.2493, 0.1466, 0.6374], ["H", "4e", 0.4585, 0.6095, 0.6715], ["Cu", "4e", 0.4745, 0.1956, 0.0252], ["C", "4e", 0.0879, 0.189, 0.9323], ["C", "4e", 0.2698, 0.0633, 0.5774], ["P", "4e", 0.116, 0.4982, 0.3546], ["P", "4e", 0.4914, 0.0198, 0.3325], ["O", "4e", 0.0221, 0.6602, 0.3748], ["O", "4e", 0.035, 0.0383, 0.7215], ["O", "4e", 0.328, 0.5222, 0.4309], ["O", "4e", 0.3829, 0.6133, 0.8586], ["O", "4e", 0.4287, 0.0107, 0.1949], ["O", "4e", 0.4759, 0.2157, 0.3598]], "relaxed_in": "r²SCAN+rVV10", "starting_structure": "a measured one from the Crystallography Open Database"}, "ground_state": {"method": "r²SCAN+rVV10", "program": "dft", "energy_above_hull_meV_per_atom": 134, "magnetic_order": "antiferromagnetic", "kind_of_order_is_decided_in_this_method": false}, "notes_on_the_results": {"notes": ["In the calculated order, spins are opposed in all of the Cu–Cu pairs at 3.04 Å. The real crystal's pattern can be another.", "It isn't an altermagnet, since an inversion takes one spin's atoms to the other's, which makes the two spins' bands the same at every k-point. Of the orders that were searched, the best altermagnet lies within 0.5 meV per Cu of it, which is too close to rank. That compares the best order of each sort on the structure and k-points of the search's rougher runs, and so leaves out what each gains by relaxing.", "The remaining notes are on the crystal's structure and ground state.", "The magnetic order is undecided, since the lowest states are too close to rank with confidence.", "The gap depends on the order: in r²SCAN+rVV10 and on the same k-points, another state, with a net moment of 0.5 μB per formula unit, has a gap that is 0.08 eV narrower."]}}